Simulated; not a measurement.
{"material": "amorphous Hf₀.₉Er₀.₁O₁.₉₅ on GaN", "family": "amorphous insulators on GaN and silicon carbide", "design": {"channel": "GaN", "host": "Hf", "guest": "Er", "share": 0.1, "nitrogen": 0}, "what": "one cell of amorphous Hf₀.₉Er₀.₁O₁.₉₅", "formula": "Er4Hf31O68", "method": "Quenched from the melt with the learned potential PET-MAD, which also gave the vibrations, and relaxed with its cell in r²SCAN (our DFT code). The gap with vibrations is from one snapshot, so its difference from the gap at rest is noisy. A gap is at Γ. It passes over one filled level for every 20 anions, and up to as many empty ones that are spread over fewer than ten atoms. The optical permittivity is from r²SCAN in VASP.", "check_against_measurements": {"summary": "Barriers for holes were compared with 18 photoemission values from three groups, mostly of simple oxides on GaN. A change of insulator within one group's values was 0.63 eV off, against 1.03 eV for predicting no change, but among the metal oxides alone it was hardly better than predicting no change. Barriers for electrons failed the same check (1.6 eV off, no better than no change), and oxynitrides, the interface's own dipole and the other properties are unchecked.", "properties": {"barrier for holes": {"bar": "missed, with an error in a change of 0.63 eV, where 0.5 was allowed and predicting no change gives 1.03", "least_change_taken_as_resolved": "0.65 eV"}}, "failed": {"barrier for electrons": "an error in a change of 1.63 eV, against a bar of 0.50 and 1.60 for predicting no change"}}, "known_limit": "Against 12 measured cases on GaN and SiC, ten of this method's conduction edges were within about 0.8 eV, as often high as low. MgO's was about 3 eV too low, and that of an oxide of Al and Ti 1.5 eV too high. So a change in the barrier for electrons between insulators was no better than predicting none. Where our DFT code holds a lanthanide's 4f shell in the core, it uses pslibrary's PAW files with an added f projector. That projector was set by agreement with VASP, so a repeat in VASP isn't wholly independent.", "caveats": ["The learned potential treated Er as Y. DFT has Er with its 4f shell in the core, so the edges leave out any 4f levels.", "By our own rule, a cell is partly crystallised if its cations' strongest Bragg peak is over half a perfect crystal's. Glassy ones have 0.15 to 0.4 of it, and some lie between.", "The hybrid's gaps of these glasses can miss those of real films by about 2 eV either way. Silica's is 9.9 eV against a measured 8.9 (Afanas'ev and Stesmans, 2000), and MgO's barriers on GaN are 2.3 eV for holes and 0.1 for electrons, against a measured 1.2 and 2.8 (Supardan and colleagues, 2019)."], "quench_ps": 13.8, "partly_crystallised": false, "density_g_cm3": 9.131, "optical_permittivity_zz": 4.093, "gap_ev": {"r2scan": 4.587, "hse06": 5.685, "dielectric_dependent_pbe0": 6.385, "dielectric_dependent_pbe0_with_vibrations": 6.139}, "cations": {"Er": {"anions_around": 8.0, "median_bond_angstrom": 2.342}, "Hf": {"anions_around": 6.387, "median_bond_angstrom": 2.099}}, "largest_force_left_ev_angstrom": 0.035, "structure_from_learned_potential": {"lattice_angstrom": [[11.023, 0.0, 0.0], [0.0, 11.023, 0.0], [0.0, 0.0, 11.023]], "sites_fractional": [["Er", 0.0004, 0.0529, 0.0949], ["O", 0.7149, 0.7826, 0.9092], ["Hf", 0.3548, 0.3339, 0.4748], ["Hf", 0.6085, 0.1137, 0.0659], ["Hf", 0.2525, 0.7261, 0.0457], ["Hf", 0.0909, 0.2747, 0.6157], ["O", 0.8005, 0.6773, 0.5704], ["O", 0.8758, 0.0051, 0.3158], ["O", 0.9765, 0.2076, 0.2309], ["O", 0.1849, 0.0985, 0.0024], ["O", 0.6328, 0.5355, 0.2853], ["O", 0.4747, 0.4099, 0.1387], ["Hf", 0.9891, 0.3826, 0.1632], ["O", 0.6146, 0.5502, 0.0143], ["Hf", 0.8982, 0.7994, 0.9363], ["O", 0.0158, 0.5368, 0.262], ["O", 0.432, 0.7097, 0.954], ["Hf", 0.6756, 0.4131, 0.1575], ["O", 0.2488, 0.8557, 0.9052], ["Hf", 0.2916, 0.4689, 0.7294], ["Er", 0.827, 0.5279, 0.4177], ["Hf", 0.4514, 0.5578, 0.2927], ["O", 0.0669, 0.6834, 0.7351], ["O", 0.073, 0.439, 0.0068], ["O", 0.3034, 0.4321, 0.3177], ["O", 0.1843, 0.7049, 0.2234], ["Hf", 0.81, 0.201, 0.8951], ["O", 0.4627, 0.0548, 0.5578], ["O", 0.3131, 0.3758, 0.9172], ["O", 0.4746, 0.4803, 0.4597], ["O", 0.4136, 0.2117, 0.3436], ["Hf", 0.2685, 0.8592, 0.3063], ["O", 0.9575, 0.971, 0.9053], ["O", 0.6149, 0.7705, 0.1969], ["Hf", 0.0567, 0.5563, 0.8765], ["Hf", 0.7695, 0.2616, 0.5976], ["O", 0.2522, 0.199, 0.5477], ["O", 0.0561, 0.7108, 0.0199], ["O", 0.5203, 0.9504, 0.013], ["Hf", 0.7975, 0.1739, 0.2756], ["Hf", 0.9695, 0.73, 0.5845], ["O", 0.6316, 0.2432, 0.2093], ["Hf", 0.0295, 0.9698, 0.4207], ["O", 0.919, 0.9075, 0.547], ["O", 0.047, 0.0946, 0.5602], ["Hf", 0.2368, 0.7626, 0.7455], ["O", 0.4565, 0.5244, 0.794], ["O", 0.1299, 0.9086, 0.69], ["O", 0.1123, 0.4058, 0.7715], ["O", 0.8753, 0.8259, 0.7455], ["Hf", 0.4331, 0.5161, 0.9759], ["Hf", 0.3355, 0.0046, 0.9768], ["O", 0.3473, 0.8682, 0.6506], ["O", 0.8765, 0.8409, 0.116], ["O", 0.4157, 0.3645, 0.6447], ["O", 0.3594, 0.5984, 0.1281], ["O", 0.8526, 0.7221, 0.3262], ["Hf", 0.3503, 0.285, 0.1831], ["O", 0.7999, 0.1204, 0.081], ["O", 0.4275, 0.9417, 0.34], ["O", 0.3645, 0.7039, 0.3765], ["Hf", 0.0024, 0.7358, 0.2194], ["Hf", 0.5491, 0.0625, 0.7336], ["O", 0.3085, 0.8837, 0.126], ["O", 0.7095, 0.17, 0.4434], ["O", 0.7058, 0.4263, 0.5518], ["O", 0.133, 0.1664, 0.7639], ["O", 0.0002, 0.5685, 0.5091], ["O", 0.0862, 0.9189, 0.2394], ["Hf", 0.7388, 0.8652, 0.2897], ["O", 0.9354, 0.3149, 0.5381], ["Hf", 0.753, 0.4802, 0.9017], ["Er", 0.4819, 0.8282, 0.5164], ["O", 0.8495, 0.132, 0.7222], ["Hf", 0.9667, 0.9942, 0.7125], ["O", 0.0797, 0.7762, 0.4249], ["Hf", 0.5782, 0.7795, 0.0251], ["O", 0.1811, 0.2964, 0.1346], ["O", 0.2014, 0.4163, 0.5458], ["O", 0.3774, 0.0631, 0.8008], ["Hf", 0.542, 0.0728, 0.3878], ["O", 0.6588, 0.0876, 0.8873], ["O", 0.8849, 0.6114, 0.8861], ["Hf", 0.1526, 0.2715, 0.9323], ["O", 0.4223, 0.1543, 0.0755], ["O", 0.8203, 0.3537, 0.7908], ["O", 0.6082, 0.8963, 0.6916], ["O", 0.648, 0.026, 0.2303], ["O", 0.8191, 0.3669, 0.2814], ["O", 0.2831, 0.6222, 0.6337], ["O", 0.6781, 0.5678, 0.764], ["Er", 0.1704, 0.5771, 0.4151], ["O", 0.2377, 0.6085, 0.882], ["O", 0.6455, 0.9106, 0.4342], ["Hf", 0.5573, 0.4979, 0.6316], ["O", 0.5645, 0.6733, 0.5957], ["O", 0.2174, 0.9704, 0.4489], ["O", 0.9762, 0.2281, 0.9726], ["Hf", 0.2594, 0.0338, 0.6261], ["O", 0.6156, 0.2177, 0.6819], ["O", 0.6747, 0.3107, 0.9791], ["Hf", 0.7035, 0.7431, 0.7105], ["O", 0.8399, 0.453, 0.0713]]}, "structure_after_r2scan": {"lattice_angstrom": [[11.202, 0.062, -0.237], [0.062, 10.98, -0.17], [-0.237, -0.17, 10.786]], "sites_fractional": [["Er", 0.01, 0.0607, 0.0991], ["O", 0.7168, 0.782, 0.9077], ["Hf", 0.3461, 0.3266, 0.4615], ["Hf", 0.6077, 0.1047, 0.0708], ["Hf", 0.2552, 0.7263, 0.042], ["Hf", 0.0857, 0.2773, 0.606], ["O", 0.7966, 0.662, 0.5732], ["O", 0.8755, 0.0031, 0.3148], ["O", 0.979, 0.2053, 0.2414], ["O", 0.1884, 0.1025, 0.0034], ["O", 0.6403, 0.5366, 0.3022], ["O", 0.4855, 0.4156, 0.1493], ["Hf", 0.9902, 0.3806, 0.161], ["O", 0.6165, 0.5568, 0.0196], ["Hf", 0.8998, 0.8, 0.9351], ["O", 0.0288, 0.5392, 0.2528], ["O", 0.4322, 0.7051, 0.9573], ["Hf", 0.6805, 0.4186, 0.1628], ["O", 0.2566, 0.8538, 0.8991], ["Hf", 0.2835, 0.4784, 0.7108], ["Er", 0.8245, 0.5041, 0.4385], ["Hf", 0.4573, 0.5568, 0.2986], ["O", 0.0656, 0.6901, 0.7234], ["O", 0.0645, 0.4413, 0.9972], ["O", 0.3025, 0.4353, 0.3076], ["O", 0.1866, 0.7076, 0.2185], ["Hf", 0.8044, 0.2012, 0.903], ["O", 0.4634, 0.0618, 0.5584], ["O", 0.3146, 0.3615, 0.9712], ["O", 0.472, 0.4675, 0.4576], ["O", 0.4157, 0.2108, 0.3301], ["Hf", 0.2685, 0.8601, 0.3082], ["O", 0.9639, 0.9696, 0.9105], ["O", 0.6229, 0.7689, 0.1994], ["Hf", 0.0572, 0.5618, 0.8685], ["Hf", 0.7669, 0.2579, 0.6068], ["O", 0.243, 0.1981, 0.5398], ["O", 0.0623, 0.7122, 0.0055], ["O", 0.5189, 0.9422, 0.0121], ["Hf", 0.8017, 0.1736, 0.2788], ["Hf", 0.9592, 0.7259, 0.5681], ["O", 0.6414, 0.2452, 0.2052], ["Hf", 0.0313, 0.9701, 0.419], ["O", 0.9219, 0.9066, 0.5421], ["O", 0.0317, 0.1025, 0.5545], ["Hf", 0.233, 0.7697, 0.7338], ["O", 0.447, 0.51, 0.797], ["O", 0.1335, 0.9224, 0.6891], ["O", 0.1223, 0.406, 0.7656], ["O", 0.8695, 0.8303, 0.7407], ["Hf", 0.4383, 0.5141, 0.9825], ["Hf", 0.338, 0.0052, 0.9808], ["O", 0.3446, 0.8688, 0.6418], ["O", 0.8746, 0.8238, 0.1178], ["O", 0.4058, 0.3611, 0.6374], ["O", 0.3609, 0.5998, 0.1304], ["O", 0.8669, 0.7291, 0.3445], ["Hf", 0.3424, 0.2988, 0.1595], ["O", 0.8027, 0.1184, 0.0843], ["O", 0.4279, 0.9394, 0.3429], ["O", 0.3693, 0.7057, 0.3792], ["Hf", 0.004, 0.7302, 0.2228], ["Hf", 0.5466, 0.0641, 0.7358], ["O", 0.3044, 0.8883, 0.1266], ["O", 0.709, 0.1681, 0.446], ["O", 0.6981, 0.4205, 0.5609], ["O", 0.1318, 0.1722, 0.7604], ["O", 0.0024, 0.564, 0.4985], ["O", 0.0853, 0.921, 0.2366], ["Hf", 0.7443, 0.8628, 0.3019], ["O", 0.9228, 0.3268, 0.5406], ["Hf", 0.7579, 0.4844, 0.9039], ["Er", 0.4848, 0.8313, 0.5173], ["O", 0.8475, 0.1277, 0.7286], ["Hf", 0.9656, 0.9926, 0.714], ["O", 0.0864, 0.7735, 0.4214], ["Hf", 0.5843, 0.7699, 0.0238], ["O", 0.1656, 0.2964, 0.1426], ["O", 0.194, 0.4151, 0.5315], ["O", 0.3782, 0.066, 0.8012], ["Hf", 0.5405, 0.0736, 0.3864], ["O", 0.6581, 0.0847, 0.8926], ["O", 0.886, 0.6131, 0.8723], ["Hf", 0.1453, 0.274, 0.9324], ["O", 0.4287, 0.1526, 0.0754], ["O", 0.8256, 0.3537, 0.7957], ["O", 0.6021, 0.8942, 0.6936], ["O", 0.6499, 0.023, 0.2343], ["O", 0.8266, 0.3672, 0.2814], ["O", 0.277, 0.6251, 0.6144], ["O", 0.6666, 0.57, 0.7706], ["Er", 0.1732, 0.579, 0.4102], ["O", 0.2389, 0.6048, 0.8705], ["O", 0.6461, 0.9094, 0.4415], ["Hf", 0.5502, 0.4924, 0.6339], ["O", 0.5584, 0.6686, 0.593], ["O", 0.2155, 0.9754, 0.4486], ["O", 0.9744, 0.2304, 0.9821], ["Hf", 0.2625, 0.0407, 0.6306], ["O", 0.6197, 0.2197, 0.6944], ["O", 0.6807, 0.3219, 0.9762], ["Hf", 0.7008, 0.7401, 0.7102], ["O", 0.8404, 0.4685, 0.0781]]}, "run_times": ["r²SCAN and HSE06 on the channel's crystal in our DFT code (4 atoms): 11 s on 16 vCPUs (Intel Xeon).", "melt, quench and vibrations of the glass with PET-MAD, 6 runs (103 atoms): 1,896 to 2,025 s each on 4 vCPUs (AMD EPYC).", "r²SCAN relaxation of the glass in our DFT code, 6 runs (103 atoms): 362 to 1,810 s each on 16 vCPUs (Intel Xeon).", "levels of the glass in our DFT code, once with HSE06 and twice with dielectric-dependent PBE0, 6 runs (103 atoms): 726 to 2,652 s each on 16 vCPUs (Intel Xeon).", "melt and quench of the insulator on the channel with PET-MAD, 10 runs (283 atoms): 1,047 to 1,320 s each on 16 vCPUs (AMD EPYC, Intel Xeon).", "r²SCAN relaxation of the stack in our DFT code, 10 runs (373 atoms): 425 to 1,900 s each on 16 vCPUs (AMD EPYC, Intel Xeon)."]}